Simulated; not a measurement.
{"formula": "Ba3MgTa2O9", "space_group": "P-3m1", "property": "the electronic and static permittivities, Born charges and optical vibrations at Γ", "method": {"name": "the dielectric response, starting from the crystal as relaxed in PBEsol", "program": "our DFT code", "run_in": "PBEsol", "as_run": ["Our DFT code calculated the response to a field and the vibrations at Γ by perturbation theory in PBEsol, for the relaxed crystal."], "by_quantity": ["birefringence: PBEsol, of the electrons alone, at long wavelengths; in size", "refractive index: PBEsol, of the electrons alone, at long wavelengths"], "in_general": "Perturbation theory gives the electronic permittivity and, except in most magnets, the Born charges. Where it can't take the ground state's functional, another stands in. Harmonic vibrations give the ions' part. Against measurements, r²SCAN's electronic permittivity was typically 5% off (HSE06's 2%), at worst 31% high or 66% low, and the top frequency 3%. Across 120 crystals, r²SCAN's static permittivity was typically 4% off below 20, and 21% above. Our DFT code gives the electrons' response and force constants. A repeat uses VASP. Our own scripts take slopes where runs give only forces or Berry phases, impose symmetry and sum rules, find the modes, and apply Gonze and Lee's formulas."}, "notes": ["Our DFT code calculated the response to a field and the vibrations at Γ by perturbation theory in PBEsol, for the relaxed crystal."], "structure": {"cell": {"a": 5.751, "c": 7.068}, "sites": [["Ba", "1a", 0, 0, 0], ["Ba", "2d", "1/3", "2/3", 0.3367], ["Mg", "1b", 0, 0, 0.5], ["Ta", "2d", "1/3", "2/3", 0.8232], ["O", "3e", 0.5, 0, 0], ["O", "6i", 0.1712, 0.8288, 0.6747]], "relaxed_in": "PBEsol", "starting_structure": "a measured one from the Crystallography Open Database"}, "values": {"electronic_permittivity": 4.66, "static_permittivity": 30.6, "refractive_index": 2.159, "birefringence": 0.026, "lowest_optical_vibration_at_Γ_in_cm⁻¹": 95, "highest_vibration_at_Γ_without_the_longitudinal_shift_in_cm⁻¹": 809, "highest_vibration_at_Γ_with_the_longitudinal_shift_in_cm⁻¹": 810}, "notes_on_the_results": {"notes": ["Electronic permittivity ε∞, with the ions held: 4.70 in the plane of a and b and 4.58 along c, with a mean of 4.66. Well below the gap and above the vibrations, the mean gives a refractive index of 2.159, and the birefringence is 0.026, with the lower index for a field along c.", "Born charges in e, as means over directions: Ba1 +2.77 (principal values +2.17, +3.07 and +3.07), Ba2 +2.83, Mg +2.75, Ta +6.37, O1 −2.90 (principal values −5.00, −1.89 and −1.82), O2 −2.54 (principal values −3.54, −2.04 and −2.02).", "Static permittivity, with the ions free and the cell held: 33.1 in the plane of a and b and 25.6 along c, with a mean of 30.6. Of the 25.9 that the ions add to the mean, 10.8 comes from the vibration at 208 cm⁻¹ (kinetic energy 74% O and 25% Ta), 5.37 from that at 126 cm⁻¹ (62% Ba, 20% Ta and 17% O) and 3.41 from that at 263 cm⁻¹ (68% O and 24% Ta). The lowest vibration that adds 0.1 or more is at 95 cm⁻¹ (92% Ba), and adds 0.19. The polar vibrations' mean frequency, weighted by what each adds and taken over inverse squares, is 170 cm⁻¹.", "Optical vibrations at Γ, without the longitudinal shift, run from 95 to 809 cm⁻¹, and number 42. The lowest one's kinetic energy is 92% Ba, and the highest one's 99% O. With the field that a long polar wave brings, the highest frequency in any direction is 810 cm⁻¹."]}, "run_times": {"this_calculation": ["Our DFT code, PBEsol DFPT Γ-point phonons, permittivity and Born charges with their ground state (15 atoms, 4×4×4 k-mesh, 4×4×4 k-mesh for the field's response in a reduced basis): 79 s on 16 vCPUs (AMD EPYC)."]}}